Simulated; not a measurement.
{"formula": "V3O2F6", "space_group": "P-1", "property": "relaxed structure and formation energy", "method": {"name": "r²SCAN+U (U = 1 eV on V)", "program": "dft", "known_error": "On oxides and halides with a U in our tests, it missed measured formation enthalpies by 0.03 eV per atom and volumes by 1% on average. Its competing phases and elements may have used any of our builds. Put on one zero, their energies agreed within 0.13 meV per atom in nine of ten, but about one magnetic run in fifty ended in another state."}, "notes": ["A learned potential took the relaxation's first steps, and DFT finished it. No distortion of lower symmetry was looked for, except any that an order of spins or orbitals brings, so the crystal may be unstable against one.", "The hull is built from a list of measured and predicted phases of these elements, in the same method. Most of those were relaxed by a learned potential and then loosely by DFT, which in a few left the potential's cell as it was.", "The energies of the metals with a U, and of O₂, F₂ and Cl₂, each have a shift that is fitted to measured formation enthalpies.", "In our tests on fluorides of Cr and Co, the method favoured the metal's higher valence by about 0.2 eV per metal atom, which bears on the energy above the hull.", "A label such as V1 counts that element's sites, in the structure's order.", "The formation energy is relative to V's fitted energy, O₂'s fitted energy and F₂'s fitted energy.", "In our tests on five chlorides and bromides, the gap in r²SCAN with a U was up to 1.5 eV too narrow. We have tested no fluoride, whose gap may be several eV too narrow.", "r²SCAN+U can choose the wrong magnetic order, or give one to a crystal that really has none."], "caution": "Some of these results are doubtful; see the notes after them.", "structure": {"cell": {"a": 4.663, "b": 5.412, "c": 10.187, "alpha": 83.27, "beta": 89.55, "gamma": 90.01}, "sites": [["V", "1a", 0, 0, 0], ["V", "1f", 0.5, 0, 0.5], ["V", "2i", 0.0152, 0.762, 0.743], ["V", "2i", 0.4748, 0.7724, 0.247], ["O", "2i", 0.1988, 0.96, 0.1773], ["O", "2i", 0.3162, 0.979, 0.6761], ["F", "2i", 0.1616, 0.7223, 0.9237], ["F", "2i", 0.1836, 0.2006, 0.4239], ["F", "2i", 0.2274, 0.4676, 0.6974], ["F", "2i", 0.2902, 0.4695, 0.194], ["F", "2i", 0.312, 0.1951, 0.9217], ["F", "2i", 0.323, 0.7146, 0.421]], "relaxed_in": "r²SCAN+U (U = 1 eV on V)", "before_relaxation": {"source": "a calculated one from the Materials Project", "space_group": "P-1", "cell": {"a": 4.749, "b": 5.539, "c": 10.43, "alpha": 83.7, "beta": 89.71, "gamma": 89.94}, "sites": [["V", "1a", 0, 0, 0], ["V", "1f", 0.5, 0, 0.5], ["V", "2i", 0.0147, 0.7591, 0.7432], ["V", "2i", 0.4782, 0.7758, 0.2461], ["O", "2i", 0.2063, 0.9685, 0.1765], ["O", "2i", 0.3115, 0.9836, 0.6757], ["F", "2i", 0.1694, 0.7286, 0.9227], ["F", "2i", 0.1909, 0.2045, 0.423], ["F", "2i", 0.2392, 0.4731, 0.696], ["F", "2i", 0.2787, 0.4809, 0.1925], ["F", "2i", 0.3046, 0.2011, 0.9181], ["F", "2i", 0.3198, 0.7222, 0.4179]]}}, "values": {"formation_energy_eV_per_atom": -2.972, "energy_above_hull_meV_per_atom": 25, "band_gap_eV": 0.86, "gap_is_direct": false, "least_direct_gap_eV": 0.91, "density_g_per_cm3": 3.89, "volume_Å3_per_atom": 11.6, "magnetic_order": "ferromagnetic", "kind_of_order_is_decided_in_this_method": true, "net_moment_μB_per_formula_unit": 5.0, "dimensions_of_bonding": 3, "is_polar": false, "nearest_neighbours_Å": {"V–O": 1.74, "V–F": 1.9}, "neighbours": {"V1": "4 F (2 at 1.91 and 2 at 1.92 Å) and 2 O at 2.03 Å [VF₄O₂ octahedron, angles 80 to 100°]", "V2": "4 F (2 at 1.94 and 2 at 2.00 Å) and 2 O at 1.97 Å [VF₄O₂ octahedron, angles 77 to 103°]", "V3 and V4": "2 O at 1.74 to 2.05 Å and 4 F at 1.90 to 1.98 Å [VO₂F₄ octahedron, uneven bonds, angles 79 to 98°]", "O1": "3 V (1 at 1.74, 1 at 2.03 and 1 at 2.05 Å)", "O2": "3 V (1 at 1.90, 1 at 1.91 and 1 at 1.97 Å)", "F1 and F6": "2 V at 1.90 to 2.00 Å (100 to 104° apart)", "F2, F3, F4 and F5": "2 V at 1.91 to 1.98 Å (136 to 145° apart)"}, "shortest_distances_of_other_pairs_Å": {"V–V": 2.99}, "lowest_mixture_of_other_formulas": [{"formula": "V4OF11", "space_group": "C2", "share_of_atoms": 0.485, "formation_energy_eV_per_atom": -3.117, "structure_is_from": "the Materials Project"}, {"formula": "V3O5F", "space_group": "Pmn2_1", "share_of_atoms": 0.273, "formation_energy_eV_per_atom": -2.609, "structure_is_from": "the Materials Project"}, {"formula": "VF3", "space_group": "R-3c", "share_of_atoms": 0.242, "formation_energy_eV_per_atom": -3.192}], "energy_above_that_mixture_meV_per_atom": 25}, "notes_on_the_results": {"notes": ["Through their 2 O and 4 F, V1 and V2 each share edges with 2 V, and corners with 4 V (V–O/F–V 127 to 137°). Through their 2 O and 4 F, V3 and V4 each share an edge with 1 V, and corners with 6 V (V–O/F–V 127 to 145°).", "No other structure of this formula was found to lie lower.", "Occupations of the d shells' natural orbitals, out of 1 for each spin, with U = 1 eV on V: V1, majority 0.98, 0.93, 0.24, 0.22, 0.12 and minority 0.20, 0.19, 0.09, 0.08, 0.06; V2, majority 0.98, 0.97, 0.27, 0.18, 0.15 and minority 0.21, 0.16, 0.10, 0.06 × 2; V3, majority 0.98, 0.92, 0.26, 0.19, 0.14 and minority 0.21, 0.17, 0.10, 0.08, 0.06; V4, majority 0.98, 0.38, 0.33, 0.26, 0.22 and minority 0.27, 0.22, 0.16, 0.15, 0.08.", "The electrons with a U may settle in several states, and this is the lowest that a search found in this cell.", "The band gap is indirect, from a point near k = (−0.46, 0.15, 0.03) to the zone-boundary point k = (0.5, 0.5, 0.5). Both edges of the gap belong to the majority spin. The least direct gap within one spin lies at a point near k = (−0.42, 0.39, 0.12). Here k is in the reciprocal axes of the conventional cell."]}, "run_times": {"relaxation_and_ground_state": ["The learned potential PET-OMat, first guess at the structure, which DFT may not use (22 atoms): 12 s on 4 vCPUs (Intel Xeon).", "r²SCAN+U single point, 45 runs: from 8 s (22 atoms, 90 k-points, light settings) to 2.2 min (44 atoms, 96 k-points, spin-polarised) on 16 vCPUs (AMD EPYC), summing to 24 min.", "r²SCAN+U single point, 2 runs (22 atoms, 24 k-points, spin-polarised, light settings): 15 s each on 4 vCPUs (AMD EPYC).", "r²SCAN+U search for the lowest filling of the orbitals, 2 runs (22 atoms, 12 k-points, spin-polarised, light settings): 22 s to 2.6 min each on 4 vCPUs (AMD EPYC).", "r²SCAN+U relaxation, 9 runs (spin-polarised): from 46 s (22 atoms, 144 k-points, 2 steps) to 3.0 min (44 atoms, 96 k-points, 8 steps) on 16 vCPUs (AMD EPYC), summing to 12 min.", "r²SCAN+U single point with band energies, 3 runs (22 atoms, 192 k-points, spin-polarised): from 35 s (bands at 15 k-points) to 66 s (bands at 256 k-points) on 16 vCPUs (AMD EPYC), summing to 2.6 min.", "Together these used 10 vCPU-hours."]}}